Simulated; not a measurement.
{"formula": "Sr2GdCu2RuO8", "space_group": "P4/mmm", "property": "Mössbauer parameters", "of": {"nucleus": "155Gd"}, "method": {"name": "r²SCAN", "program": "dft", "known_error": "In our tests its isomer shifts missed 17 measured ones by 0.02 mm/s on average, of a range of 0.7."}, "notes": ["The parameters are for atoms at rest. Velocities are for the γ ray of 86.5 keV. They are calculated without the U, on the structure and in the magnetic order that r²SCAN+U gave. The coupling is eQVzz, for the ground level's tabulated quadrupole moment Q of +1270 mb (Stone, IAEA, INDC(NDS)-0833, 2021).", "The isomer shift is against a source in SmPd₃, from the density at the nucleus by a straight line that is fitted to the measured shifts of 17 sites. Thirteen of those sites are in closely related silicides, and none is in an oxide. In our tests on three metals, Vzz was 0.4 to 1.6 times the measured one.", "Spin–orbit coupling is left out, which can move the gradients at and beside Gd. In our tests it moved some heavy elements' by next to nothing, and Bi's in Bi₂Se₃ by over half.", "The gradients are those of the magnetic state, whose order, uneven filling of the orbitals or slight distortion can give a site a gradient or an asymmetry that the structure's symmetry forbids.", "The remaining notes are on the crystal's structure and ground state.", "A real form can lie above another if it is made at high pressure or temperature. DFT can also misrank two forms, as r²SCAN puts rutile above anatase, and hcp Co above bcc.", "r²SCAN+U can choose the wrong magnetic order, or give one to a crystal that really has none.", "Where Cu is beyond divalent, the gap and the moments can be false: r²SCAN with a U gave both to LaCuO₃, whose films are paramagnetic metals (Wang et al., arXiv:2504.07369, 2025)."], "caution": "Some of these results are doubtful; see the notes after them.", "structure": {"cell": {"a": 3.853, "c": 11.535}, "sites": [["Sr", "2g", 0, 0, 0.3062], ["Gd", "1a", 0, 0, 0], ["Cu", "2h", 0.5, 0.5, 0.1417], ["Ru", "1d", 0.5, 0.5, 0.5], ["O", "2e", 0, 0.5, 0.5], ["O", "2h", 0.5, 0.5, 0.3325], ["O", "4i", 0, 0.5, 0.1281]], "relaxed_in": "r²SCAN+U (U = 3 eV on Cu)", "starting_structure": "a calculated one from the Materials Project"}, "values": {"sites": {"Gd": {"isomer_shift_mm_per_s": 0.56, "quadrupole_coupling_mm_per_s": -2.56, "Vzz_1e21_V_per_m2": -5.81, "asymmetry": 0, "Vzz_axis": "along c"}}}, "ground_state": {"method": "r²SCAN+U", "program": "dft", "energy_above_hull_meV_per_atom": 28, "magnetic_order": "antiferromagnetic"}, "notes_on_the_results": {"notes": ["No hyperfine field is given, since in our tests at Eu and Gd its contact part was 3 to 8 times the whole measured field.", "By the DFT code in r²SCAN the crystal is a metal, with moments of up to 6.89 μB, so these values are of another state than the DFT code's in r²SCAN+U.", "The remaining notes are on the crystal's structure and ground state.", "Another structure of this formula, one from the Materials Project in space group P4/mbm, lies 13 meV per atom below the crystal.", "The electrons with a U may settle in several states, and this is the lowest that a search found in this cell.", "The crystal has moments on Ru, which has no U, and in our tests on such compounds the gap in r²SCAN+U was typically a third of HSE06's.", "The ground state leaves out spin–orbit coupling, which is strong on Ru, and can change or remove the moments, and with them the order and any gap."]}, "run_times": {"this_property": ["r²SCAN single point (28 atoms, 25 k-points, spin-polarised): 91 s on 4 vCPUs (AMD EPYC).", "r²SCAN single point, 2 runs (28 atoms, spin-polarised): 73 s (147 k-points) and 2.3 min (243 k-points) on 16 vCPUs (AMD EPYC).", "r²SCAN single point with electric field gradients, 2 runs (28 atoms, spin-polarised): 89 s (144 k-points) and 2.5 min (392 k-points) on 16 vCPUs (AMD EPYC).", "Together these used 2.1 vCPU-hours."]}}